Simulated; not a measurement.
{"formula": "Sc4ZrPt5", "space_group": "P4/mmm", "property": "orbital make-up of the electronic states", "method": {"name": "r²SCAN, with Löwdin's projections of the states", "program": "our DFT code", "known_error": "In our tests on 61 crystals, our DFT code and VASP agreed within 0.05 eV on a centre and 1 point on a share nine times in ten, but another choice of orbitals often changes a share by 10 to 60% of itself, and typically moves a centre by 0.1 eV, or by 0.3 for an early metal's d and 0.7 for a metal's p."}, "notes": ["Our DFT code projects the states on free atoms' orbitals, made orthogonal by Löwdin's method, and our own script averages over energy, so counts and shares are approximate.", "A shell's centre is the mean energy of the middle 80% of its filled states, over all its element's atoms, and its marks are the means around their 10% and 90% points. Its count includes its share of the bonds, so a formally empty shell has one too.", "Energies are from the Fermi level, and states are counted down to −12 eV, or −17 for Sc 3d and Zr 4d. A shell may have gaps between its marks, so its centre is a mean and needn't be a level. Weight in a distant band can pull a mark far out, and the centre too.", "Densities of states are of both spins, and are converged to about 5%, except beside narrow peaks and in dips. Those at the Fermi level are averaged over about 0.1 eV, so beside a steep edge they take in its tail.", "The rest of the states lies in shells that aren't named, such as most elements' outer s, or in no orbital, as between the atoms. Most metals' empty p shells aren't projected on, so their neighbours' counts and shares take in part of that weight.", "The d shell of Sc is wide enough to take in part of the neighbours' states, so its weight in the filled states and at the Fermi level can be too high.", "These states are calculated without spin–orbit coupling, which would split Pt 5d."], "values": {"filled_shells": {"Sc 3d": {"electrons_per_atom": 1.8, "centre_eV": -3.09, "lower_mark_eV": -5.3, "upper_mark_eV": -0.4}, "Zr 4d": {"electrons_per_atom": 3.0, "centre_eV": -3.08, "lower_mark_eV": -5.6, "upper_mark_eV": -0.2}, "Pt 5d": {"electrons_per_atom": 9.0, "centre_eV": -3.89, "lower_mark_eV": -5.1, "upper_mark_eV": -2.3}}, "states_at_the_fermi_level_per_eV_per_atom": 0.68, "mean_states_per_eV_per_atom_in_ranges_from_the_fermi_level": {"−1.5 to 0 eV": 0.46, "−0.3 to 0 eV": 0.59, "0 to 0.3 eV": 0.77, "0 to 1.5 eV": 1.06}, "shares_at_the_fermi_level_percent": {"Sc 3d": 33, "Zr 4d": 22, "Pt 5d": 21, "the rest": 24}, "states_at_the_fermi_level_per_eV_per_atom_of_its_element": {"Sc 3d": 0.56, "Zr 4d": 1.48, "Pt 5d": 0.29}}, "structure": {"cell": {"a": 3.282, "c": 16.603}, "sites": [["Sc", "2g", 0, 0, 0.2039], ["Sc", "2g", 0, 0, 0.4011], ["Zr", "1a", 0, 0, 0], ["Pt", "1d", 0.5, 0.5, 0.5], ["Pt", "2h", 0.5, 0.5, 0.104], ["Pt", "2h", 0.5, 0.5, 0.3032]], "relaxed_in": "r²SCAN", "starting_structure": "a calculated one from the Alexandria database"}, "ground_state": {"method": "r²SCAN", "program": "our DFT code", "energy_above_hull_meV_per_atom": 62, "magnetic_order": "none"}, "notes_on_the_results": {"notes": ["Within 1.5 eV of the Fermi level the density of states, per eV and atom and averaged over about 0.1 eV, is highest (1.59) at +1.25 eV. Within 1.5 eV of the Fermi level it is lowest (0.30) at −1.25 eV."]}, "run_times": {"this_property": ["Our DFT code, r²SCAN single point with density of states (10 atoms, 363 k-points, 1,600-point k-mesh for the density of states): 20 s on 16 vCPUs (AMD EPYC)."]}}